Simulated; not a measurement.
{"formula": "Ca2Pt2Ga", "space_group": "C2/c", "property": "Seebeck coefficient against doping and temperature", "of": {"carriers": "electrons"}, "method": {"name": "Boltzmann equation at a constant relaxation time, on r²SCAN's bands with spin–orbit coupling", "program": "The DFT code and BoltzTraP2 26.3.1", "known_error": "In our tests on six undoped semimetals at 300 K, it had the wrong sign in four, and missed the measured coefficients by 9 to 177 μV/K. In later tests with the DFT code on ScAs and WSi₂, whose bands overlap by over 1 eV, it had the right signs, and missed their small coefficients by up to 7 μV/K. Our only test on a doped crystal whose bands overlap by over 0.1 eV in r²SCAN was Cu₃SbSe₄, which is really a semiconductor, and there it missed measured coefficients by up to 340 μV/K."}, "notes": ["BoltzTraP2 interpolated the bands from 732 k-points that symmetry leaves distinct, and misses further points near the edges by about 13 meV.", "Each mass is that of one parabolic band with as many electrons and the same conductivity or Seebeck coefficient. Those are of the electrons alone, and count the undoped crystal's own among them.", "The values without an axis are for grains of all orientations side by side. In so low a symmetry the axes are the conductivity's principal ones, which are found anew at each doping and temperature.", "While one sign of carrier conducts, the coefficient depends on how the relaxation time changes with energy, and not on its length. The second set of values has scattering in proportion to the density of states, which in doped crystals missed measurements by more, nearly always falling short, and sometimes had the wrong sign. Among undoped semimetals it had the measured sign in CoSi, NbP, NbAs, TaAs and ScAs, but on r²SCAN's bands not in Fe₂VAl.", "Doping only moves the Fermi level in the static crystal's bands, which is crude at 10²¹ per cm³. Phonon drag and polarons are left out, and whether the crystal can be so doped or so heated isn't calculated."], "caution": "Some of these results are doubtful; see the notes after them.", "structure": {"cell": {"a": 9.816, "b": 5.656, "c": 7.786, "beta": 102.49}, "sites": [["Ca", "8f", 0.1499, 0.1365, 0.1496], ["Pt", "8f", 0.1303, 0.3658, 0.5031], ["Ga", "4e", 0, 0.6264, 0.25]], "relaxed_in": "r²SCAN", "starting_structure": "a calculated one from the Materials Project"}, "values": {"seebeck_coefficient_microvolt_per_K": null}, "ground_state": {"method": "r²SCAN", "program": "dft", "energy_above_hull_meV_per_atom": 0, "magnetic_order": "none"}, "notes_on_the_results": {"notes": ["The interpolation misses further points near the edges by about 13 meV, which is more than our check allows. So the figures are only a guide, and aren't counted as this crystal's values.", "The undoped crystal's own electrons and holes change the coefficient by 10 μV/K or more up to 10²¹ per cm³ at 300 K, up to 10²¹ at 600 K and up to 10²¹ at 900 K, and the second set's often at heavier doping and lower temperature too. Those values, of which some even have their sign reversed, hang on the overlap, and on giving electrons and holes the same relaxation time.", "The bands have an overlap of 0.52 eV, against an overlap of 0.58 eV without spin–orbit coupling. A narrow gap or an overlap can change much with the method, and these results with it.", "Within 0.3 eV of their bottom, the conduction bands have minima at a point near k = (0.26, 0.48, 0.1) (4 valleys). Here k is in the reciprocal axes of the conventional cell. Valleys with a barrier of under 15 meV between them count as one.", "If the real crystal has a gap, even HSE06 may leave it too narrow or closed, since the structure was relaxed without one, which can move the bonds that set it.", "The undoped values hang on the overlap, and the coefficient above all on the assumption that electrons and holes have the same relaxation time. At 300, 600 and 900 K the two sets disagree even in its sign, so the bands alone don't settle it.", "The highest power factor is sought among the dopings of 10¹⁷ to 10²¹ per cm³ that give the coefficient the carriers' own sign, and leave the Fermi level within 0.5 eV of the overlap. At 300, 600 and 900 K it is still rising at one of those limits. At 300, 600 and 900 K its coefficient is under 100 μV/K in size, so the carriers' own conduction of heat would leave a poor thermoelectric."]}, "run_times": {"this_property": ["r²SCAN+SOC single point with band energies, 6 runs (10 atoms, 240 k-points): from 41 s (bands at 58 k-points) to 66 s (bands at 149 k-points) on 16 vCPUs (AMD EPYC), summing to 5.5 min.", "BoltzTraP2, band interpolation and Boltzmann transport (10 atoms, 10 bands, 732 irreducible k-points): 39 s on 4 vCPUs (AMD EPYC).", "BoltzTraP2, band interpolation and search for valleys (10 atoms, 10 bands, 732 irreducible k-points): 26 s on 4 vCPUs (AMD EPYC).", "Together these used 93 vCPU-minutes."]}}